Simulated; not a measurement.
{"formula": "Cs2BiGaBr6", "space_group": "I4/m", "property": "orbital make-up of the electronic states", "method": {"name": "r²SCAN+rVV10, with Löwdin's projections of the states", "program": "our DFT code", "known_error": "In our tests on 61 crystals, our DFT code and VASP agreed within 0.05 eV on a centre and 1 point on a share nine times in ten, but another choice of orbitals often changes a share by 10 to 60% of itself, and typically moves a centre by 0.1 eV, or by 0.3 for an early metal's d and 0.7 for a metal's p."}, "notes": ["Our DFT code projects the states on free atoms' orbitals, made orthogonal by Löwdin's method, and our own script averages over energy, so counts and shares are approximate.", "A shell's centre is the mean energy of the middle 80% of its filled states, over all its element's atoms, and its marks are the means around their 10% and 90% points. Its count includes its share of the bonds, so a formally empty shell has one too.", "Energies are from the valence-band top, and states are counted down to −17 eV. A shell may have gaps between its marks, so its centre is a mean and needn't be a level. Weight in a distant band can pull a mark far out, and the centre too.", "The shares of the highest filled and the lowest empty state are means over any states that are degenerate with them. Those within 0.3 eV can differ, since a flatter band nearby can outweigh that state.", "The rest of the states lies in shells that aren't named, such as most elements' outer s, or in no orbital, as between the atoms. Most metals' empty p shells aren't projected on, so their neighbours' counts and shares take in part of that weight.", "The empty d shell of Cs isn't projected on, so the other atoms' shares take in part of that weight.", "These states are calculated without spin–orbit coupling, which would split Bi 6p, Br 4p and Cs 5p, and could mix or swap the make-up of the band edges.", "The remaining notes are on the crystal's structure and ground state.", "The ground state's two gaps alone don't show whether spin–orbit coupling has inverted the bands.", "Without spin–orbit coupling, the gap in r²SCAN+rVV10 of a compound of Pb, Bi or Po can be far wider than the real one, as it is in PbTe and Bi₂Te₃.", "With spin–orbit coupling a gap in r²SCAN+rVV10 is usually too narrow, unless the bands are inverted, so it needn't be nearer the real one than the gap without."], "structure": {"cell": {"a": 8.038, "c": 11.497}, "sites": [["Cs", "4d", 0, 0.5, 0.25], ["Bi", "2a", 0, 0, 0], ["Ga", "2b", 0, 0, 0.5], ["Br", "4e", 0, 0, 0.2485], ["Br", "8h", 0.2168, 0.2808, 0]], "relaxed_in": "r²SCAN+rVV10", "starting_structure": "a calculated one from the Open Quantum Materials Database"}, "values": {"filled_shells": {"Cs 5p": {"electrons_per_atom": 6.0, "centre_eV": -9.04, "lower_mark_eV": -9.1, "upper_mark_eV": -9.0}, "Bi 6s": {"electrons_per_atom": 2.0, "centre_eV": -11.27, "lower_mark_eV": -14.6, "upper_mark_eV": -4.7}, "Bi 6p": {"electrons_per_atom": 2.1, "centre_eV": null, "lower_mark_eV": null, "upper_mark_eV": -2.3}, "Ga 4s": {"electrons_per_atom": 1.8, "centre_eV": -4.26, "lower_mark_eV": -7.4, "upper_mark_eV": -1.0}, "Ga 4p": {"electrons_per_atom": 1.1, "centre_eV": null, "lower_mark_eV": null, "upper_mark_eV": -3.1}, "Br 4p": {"electrons_per_atom": 5.5, "centre_eV": -3.5, "lower_mark_eV": -5.3, "upper_mark_eV": -2.7}}, "shares_within_0.3_eV_of_the_valence_band_top_percent": {"Br 4p": 46, "Ga 4s": 34, "Bi 6s": 7, "Bi 6p": 7, "Ga 4p": 3, "the rest": 3}, "shares_within_0.3_eV_of_the_conduction_band_bottom_percent": {"Bi 6p": 49, "Ga 4p": 29, "Br 4p": 10, "the rest": 12}, "shares_of_the_highest_filled_state_percent": {"Br 4p": 52, "Ga 4s": 38, "Bi 6s": 8, "the rest": 2}, "shares_of_the_lowest_empty_state_percent": {"Bi 6p": 50, "Ga 4p": 32, "Br 4p": 6, "the rest": 12}}, "ground_state": {"method": "r²SCAN+rVV10", "program": "our DFT code", "energy_above_hull_meV_per_atom": 81, "magnetic_order": "none"}, "notes_on_the_results": {"notes": ["Part of Bi 6p lies far down, among the s bands, which pull its lower mark down to −14.2 eV, and can pull its centre too, which comes out at −5.78 eV, so neither is given as a value.", "Part of Ga 4p lies far down, among the s bands, which pull its lower mark down to −15.9 eV, and can pull its centre too, which comes out at −6.90 eV, so neither is given as a value.", "The highest energy at which Cs 5p holds most of the states is −8.97 eV, and the next band begins 1.95 eV above that."]}, "run_times": {"this_property": ["Our DFT code, r²SCAN+rVV10 single point with density of states (10 atoms, 5×5×5 k-mesh, 10×10×10 k-mesh for the density of states): 47 s on 16 vCPUs (Intel Xeon)."]}}